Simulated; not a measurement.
{"formula": "CsAuTe", "space_group": "Pmma", "property": "quasiparticle band gap", "method": {"name": "G₀W₀ from r²SCAN, without phonons or spin–orbit coupling, but for the values that name the coupling", "program": "dft", "known_error": "In our tests on 16 compounds of silver, whose filled d levels lie near the valence top, G₀W₀ from r²SCAN was 0.2 eV narrower than the measured gap on average."}, "notes": ["For the gap with spin–orbit coupling, each band edge is moved as the coupling moves it in r²SCAN.", "Excitons absorb light below this gap: by some tens of meV in a covalent semiconductor, by up to several tenths of an eV in an oxide, and by 1 to 4 eV where molecular ions or separate groups, such as NO₂⁻ or VO₄³⁻, hold them.", "The DFT code gives the quasiparticle levels, and our own scripts extrapolate them in plane waves and k-points and interpolate them onto a denser mesh of k-points."], "caution": "The crystal's structure or ground state is in some doubt; see the notes after the results.", "structure": {"cell": {"a": 6.051, "b": 5.32, "c": 7.247}, "sites": [["Cs", "2e", 0.25, 0, 0.2882], ["Au", "2b", 0, 0.5, 0], ["Te", "2f", 0.25, 0.5, 0.7054]], "relaxed_in": "r²SCAN+rVV10", "starting_structure": "a measured one from the Crystallography Open Database"}, "values": {"band_gap_eV": 2.41, "gap_type": "direct", "valence_top_at": "Γ", "conduction_bottom_at": "Γ", "least_direct_gap_eV": 2.41, "numerical_error_eV": 0.06, "quasiparticle_weight_at_valence_top": 0.77, "quasiparticle_weight_at_conduction_bottom": 0.81, "gap_between_the_same_states_in_r²SCAN_eV": 1.44, "gap_between_the_same_states_with_bare_exchange_eV": 6.6, "band_gap_with_spin_orbit_eV": 2.27, "least_direct_gap_with_spin_orbit_eV": 2.27}, "ground_state": {"method": "r²SCAN+rVV10", "program": "dft", "energy_above_hull_meV_per_atom": 0, "band_gap_eV": 1.39, "band_gap_with_spin_orbit_eV": 1.26, "magnetic_order": "none"}, "notes_on_the_results": {"notes": ["G₀W₀ starts from r²SCAN without rVV10, whose gap on this structure is 1.44 eV.", "On 64 k-points, with the screening and the empty bands cut off at 100 eV, G₀W₀'s gap is an unconverged 2.12 eV. Extrapolating the mesh, from 32 and 64 points, changes that by +0.01 eV. Extrapolating the basis, by runs with harder PAW files and cutoffs of up to 260 eV on a coarser mesh, and by a remainder that is fitted to higher cutoffs in small cells, changes it by +0.27 eV. The numerical error is about ±0.06 eV, mostly from the basis.", "The remaining notes are on the crystal's structure and ground state.", "Learned potentials relaxed some other structures of this formula and put them higher, and DFT didn't calculate them, so one may still be lower."]}, "run_times": {"this_property": ["G₀W₀@r²SCAN quasiparticle energies with their ground state, 4 runs (6 atoms): from 24 s (2 k-points, 574 bands, 100 eV screening cutoff) to 1.9 min (32 k-points, 574 bands, 100 eV screening cutoff) on 4 vCPUs (Intel Xeon), summing to 4.7 min.", "G₀W₀@r²SCAN quasiparticle energies with their ground state, 2 runs (6 atoms): 19 s (2 k-points, 2,265 bands, 260 eV screening cutoff) and 20 s (64 k-points, 574 bands, 100 eV screening cutoff) on 16 vCPUs (AMD EPYC).", "r²SCAN+rVV10 single point with band energies (6 atoms, 48 k-points, bands at 18 k-points): 11 s on 4 vCPUs (Intel Xeon 6975P-C).", "r²SCAN single point, 2 runs (6 atoms): 5 s (48 k-points) and 13 s (180 k-points) on 4 vCPUs (Intel Xeon 6975P-C).", "r²SCAN single point with band energies, 2 runs (6 atoms, 48 k-points): 5 s (bands at 4 k-points) and 13 s (bands at 72 k-points) on 4 vCPUs.", "r²SCAN+SOC single point with band energies (6 atoms, 48 k-points, with a search for the band edges over many further k-points): 27 s on 4 vCPUs (Intel Xeon 6975P-C).", "Together these used 34 vCPU-minutes."]}}